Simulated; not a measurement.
{"formula": "TiH2", "space_group": "Fm-3m", "property": "relaxed structure and ground state", "method": {"name": "vdW-DF3-opt2", "program": "VASP 6.6.1", "in_general": "The crystal is relaxed with density functional theory in VASP, a plane-wave PAW code, using vdW-DF3-opt2, a nonlocal van der Waals functional, with spin. DFT starts from a learned potential's guess (PET-MAD or PET-OMat) where that lies near the starting structure, and from the starting structure too where the guess goes far. A few collinear magnetic orders are tried wherever a moment survives, and the relaxation keeps the starting symmetry unless such an order lowers it. All this is at 0 K, for perfectly ordered crystals, without zero-point energy, spin–orbit coupling or a Hubbard U. VASP gives the energies, forces and stresses, and our own optimiser moves the atoms and the cell, with the stress corrected for the finite cutoff."}, "values": {"volume_Å3_per_atom": 7.09, "density_g_per_cm3": 3.89, "formation_energy_eV_per_atom": -0.542, "band_gap_eV": 0.0, "magnetic_order": "none"}, "structure": {"cell": {"a": 4.398}, "sites": [["Ti", "4a", 0, 0, 0], ["H", "8c", 0.25, 0.25, 0.25]], "relaxed_in": "vdW-DF3-opt2", "starting_structure": "a calculated one from the Materials Project", "before_relaxation": {"space_group": "Fm-3m", "cell": {"a": 4.409}, "sites": [["Ti", "4a", 0, 0, 0], ["H", "8c", 0.25, 0.25, 0.25]]}}, "measured": ["Measured at an unlisted temperature, in space group I4/mmm: a = 3.193 Å and c = 4.267 Å (Yakel, Acta Crystallographica 11, 46, 1958; COD 2310984). That crystal had deuterium in place of hydrogen. The relaxed volume is 2.2% smaller. The relaxed crystal is more symmetric than the measured one: its cell's shape differs by strains of up to 3.8%."], "notes_on_the_results": {"notes": ["Relaxed TiH₂: space group Fm-3m, 3 atoms in the primitive cell, 7.09 Å³ per atom, 3.89 g/cm³", "Neighbours: Ti has 8 H at 1.90 Å and 12 Ti at 3.11 Å [TiH₈ cube]. H has 4 Ti at 1.90 Å.", "Formation energy: −0.542 eV per atom, from ω-Ti (space group P6/mmm; vdW-DF3-opt2 puts this form 12 meV per atom lower than hcp Ti) and H₂ molecules.", "Magnetism: no moments. Weak ones appear on a coarse mesh of k-points, but not on the finest.", "Band gap (vdW-DF3-opt2): none, so it is a metal. The density of states at the Fermi level, averaged over about 0.1 eV, is 0.69 per eV per atom."]}, "run_times": {"this_calculation": ["The learned potential PET-MAD, first guess at the structure, which DFT may not use (3 atoms): 11 s on 4 vCPUs (AMD EPYC).", "VASP, vdW-DF3-opt2 single point, 3 runs (3 atoms, light settings): from 14 s (6×6×6 k-mesh, spin-polarised) to 22 s (10×10×10 k-mesh, spin-polarised) on 16 vCPUs (AMD EPYC), summing to 53 s.", "The learned potential PET-OMat, finite-difference Hessian to precondition DFT's relaxation, 4 runs (3 atoms): 7 to 8 s each on 4 vCPUs (AMD EPYC), summing to 30 s.", "VASP, vdW-DF3-opt2 relaxation, 4 runs (3 atoms, 3 steps): from 57 s (10×10×10 k-mesh, spin-polarised) to 70 s (17×17×17 k-mesh) on 16 vCPUs (AMD EPYC), summing to 4.3 min.", "VASP, vdW-DF3-opt2 single point with band energies (3 atoms, 2,000 k-points, bands at 177 k-points): 21 s on 16 vCPUs (AMD EPYC).", "Together these used 92 vCPU-minutes."]}}